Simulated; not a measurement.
{"formula": "C9H7NO4Zn", "space_group": "C2/c", "property": "point defect", "of": {"defect": "C vacancy", "site": ["C", "8f", 0.2208, 0.2805, 0.7653]}, "method": {"name": "HSE06 supercell at one k-point, with the atoms held where r²SCAN+rVV10 left them after a search in PBEsol, and corrected for its size", "program": "VASP 6.6.1, with our DFT code for the band gap and the permittivities, and pydefect 0.10.1 for the correction"}, "notes": ["Only the nearest neighbours are listed, so longer bonds may be left out.", "The remaining notes are on the crystal's structure and ground state.", "The gap in r²SCAN+rVV10 is typically 20 to 30% too narrow, by our tests."], "caution": "Some of these results are doubtful; see the notes after them.", "structure": {"cell": {"a": 8.498, "b": 13.953, "c": 7.169, "beta": 112.53}, "sites": [["N", "4e", 0, 0.2316, 0.25], ["H", "4e", 0, 0.5061, 0.25], ["H", "8f", 0.1311, 0.2361, 0.8008], ["H", "8f", 0.1512, 0.3185, 0.6243], ["H", "8f", 0.2265, 0.165, 0.118], ["Zn", "4e", 0, 0.0846, 0.25], ["C", "4e", 0, 0.4284, 0.25], ["C", "8f", 0.1385, 0.2787, 0.2503], ["C", "8f", 0.1448, 0.3789, 0.2606], ["C", "8f", 0.1943, 0.0663, 0.7025], ["C", "8f", 0.2208, 0.2805, 0.7653], ["O", "8f", 0.0584, 0.097, 0.5719], ["O", "8f", 0.2093, 0.01, 0.304]], "relaxed_in": "r²SCAN+rVV10", "starting_structure": "a measured one from the Crystallography Open Database"}, "values": {"host_band_gap_eV": 4.69, "stable_charges": [2, 0], "transition_levels": [{"charges": "+2/0", "above_valence_band_eV": 1.74, "below_conduction_band_eV": 2.96}]}, "ground_state": {"method": "r²SCAN+rVV10", "program": "our DFT code", "energy_above_hull_meV_per_atom": 161, "magnetic_order": "none"}, "notes_on_the_results": {"notes": ["Charges from +2 to −2 were calculated, in a supercell of 88 atoms whose images lie 8.5 Å apart. There, at one mean-value k-point, away from Γ, VASP relaxed 17 defect structures with PBEsol, and then, with r²SCAN+rVV10, the best at each charge that the defect held. A relaxation stops, often at its first step in the second functional, once it is predicted to gain under 4 meV more in the first or 8 meV in the second, and that gain is counted. One that runs out of steps may have up to 50 meV left. The size correction (after Kumagai and Oba) uses a static permittivity of 4.2 to 5.0 by axis. Of three sites it is on the one that is lowest at a charge of 0, by 1.19 and 2.41 eV in PBEsol. Its other charges were started only there, and on another site its levels may differ. Of the five sites that C has, only three were calculated.", "VASP then ran HSE06 on five of the defect's structures and on the perfect cell, with the atoms held. Those are the states that were stable in r²SCAN or might become so, and the hybrid hasn't tested any other charge. The valence-band top is the perfect cell's highest level, moved by r²SCAN's step from its k-point to the true top, and the gap of 4.7 eV is HSE06's by our DFT code.", "As the Fermi level rises through the gap, the defect's charge goes from +2 to 0. (+2/0) lies 1.74 eV above the valence-band top and 2.96 eV below the conduction-band bottom. It takes more than one electron at once (negative U), and there the charge +1 lies 1.12 eV higher. No negative state was found to be stable in the gap (though the crossing (0/−1) lies only 0.20 eV inside the conduction band).", "Counting from the valence-band top, the study from r²SCAN+rVV10's energies, in the same gap, has (+2/0) at 1.57 eV; (0/−1) at 4.51 eV. Not all of that study's levels are settled.", "At a charge of 0, one H atom nearby moves 1.4 Å, into the empty site, and then has 1 C at 1.09 Å, while 2 other H atoms move 1.2 to 1.3 Å, and 4 atoms have between them formed 1 H–H bond of 0.75 Å and 1 C–H bond of 1.09 Å. At a charge of +2, one H atom nearby moves 2.1 Å away from the site, and then has 1 O at 0.98 Å, while 2 other H atoms move 1.3 to 1.9 Å, and 6 atoms have between them formed 2 H–O bonds of 0.98 Å and 1 C–H bond of 1.10 Å.", "At a charge of +2, HSE06 leaves a force of 0.9 eV/Å, net of any in the perfect cell, on an atom, so that state might gain up to some tenths of an eV by relaxing.", "HSE06 often makes so wide a gap too narrow, by a few tenths of an eV or, in the widest, by over 2 eV, so levels may lie further from one edge or both than is given, and one just inside the true gap may be missed."], "on_the_method": {"known_error": "This sort of defect wasn't checked systematically, but donors' levels deeper than 0.1 eV were 0.3 eV from measured ones on average, and anion vacancies' 0.5 eV."}}, "run_times": {"this_property": ["Our DFT code, r²SCAN single point (44 atoms, 24 k-points): 13 s on 4 vCPUs (AMD EPYC).", "Our DFT code, r²SCAN single point (44 atoms, 120 k-points): 17 s on 16 vCPUs (AMD EPYC).", "Our DFT code, r²SCAN single point with band energies, 2 runs (44 atoms, 24 k-points): 9 s (bands at 38 k-points) and 17 s (bands at 81 k-points) on 16 vCPUs (AMD EPYC).", "Our DFT code, HSE06 single point with band energies (44 atoms, 20 k-points, bands at 2 k-points): 2.2 min on 16 vCPUs (AMD EPYC).", "Our DFT code, r²SCAN single point with band energies (44 atoms, 60 k-points, bands at 4 k-points): 12 s on 16 vCPUs (AMD EPYC).", "Our DFT code, r²SCAN DFPT Γ-point phonons, permittivity and Born charges with their ground state (44 atoms, 24 k-points, further k-points of its own for the field's response): 76 s on 16 vCPUs (AMD EPYC).", "pydefect, finite-size charge corrections, 21 runs: 2 to 3 s each on 4 vCPUs (AMD EPYC), summing to 46 s.", "Its runs, timed or not, include those on the perfect crystal, and the semilocal search for the defect's structures."]}}